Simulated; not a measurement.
{"formula": "TaNi3", "space_group": "I4/mmm", "property": "surface energy and work function", "of": {"face": "(1 0 1)", "termination": "half a plane of Ni, with Ni at 0.81 Å and Ta at 1.62 Å beneath it as cut"}, "method": {"name": "r²SCAN on a slab", "program": "dft", "known_error": "In our r²SCAN tests, work functions were 0.2 eV too low on average and up to 0.7 (37 faces of 16 crystals), and five elements' mean surface energies within 21% of measurement; compounds' are untested."}, "notes": ["The slab has no spin, so any moment that Ni would take up at the face is left out.", "The surface stress is rough: in our test on one face of a metal, it went from 0.8 to 1.9 N/m with the mesh and the thickness.", "The cut leaves half of one plane on each side, and a face that ends in a whole plane can have very different values.", "The cut breaks 40.5 Ni–Ni (2.54 to 2.58 Å) and 27.0 Ta–Ni (2.54 to 2.58 Å) bonds per nm², for the two new faces together.", "The slab is bare and stoichiometric. A learned potential (PET-OMat) chose its cut and starting positions, from which r²SCAN relaxed it. A reconstruction may have been missed, and no other thickness was tried.", "The values leave out spin–orbit coupling."], "structure": {"cell": {"a": 3.599, "c": 7.416}, "sites": [["Ta", "2a", 0, 0, 0], ["Ni", "2b", 0, 0, 0.5], ["Ni", "4d", 0, 0.5, 0.25]], "relaxed_in": "r²SCAN", "starting_structure": "a measured one from the Crystallography Open Database", "slab": {"atoms": 40, "thickness_A": 16.2, "surface_cell": {"a": 3.6, "b": 8.24, "gamma": 90.0}}}, "values": {"surface_energy_J_per_m2": 3.06, "work_function_eV": 4.6, "tensile_surface_stress_averaged_over_directions_N_per_m": 2.3, "outer_atoms_move_out_from_slab_middle_A": {"Ni": -0.15}}, "ground_state": {"method": "r²SCAN", "program": "dft", "energy_above_hull_meV_per_atom": 0, "magnetic_order": "none"}, "notes_on_the_results": {"notes": ["Another cut of this face gives 3.1 J/m², as the mean of its two sides."]}, "run_times": {"this_property": ["The learned potential PET-OMat, first guess at the structure, which DFT may not use (4 atoms): 11 s on 4 vCPUs (Intel Xeon).", "The learned potential PET-OMat, screening and relaxations of candidate slabs, 3 runs (at most 112 atoms): from 22 s (1 face) to 94 s (13 faces) on 16 vCPUs (AMD EPYC), summing to 2.4 min.", "r²SCAN relaxation in a fixed cell, 4 runs (cell with vacuum, 4 steps): from 76 s (16 atoms, 121 k-points) to 7.2 min (40 atoms, 55 k-points) on 16 vCPUs, summing to 16 min.", "r²SCAN single point, 3 runs (cell with vacuum): from 1.8 min (28 atoms, 143 k-points) to 2.3 min (40 atoms, 112 k-points) on 16 vCPUs (AMD EPYC), summing to 6.0 min.", "r²SCAN single point, 5 runs: from 84 s (4 atoms, 4,608 k-points) to 2.8 min (16 atoms, 256 k-points, cell with vacuum) on 4 vCPUs (Intel Xeon), summing to 11 min.", "Together these used 7.2 vCPU-hours.", "These runs were for 4 cuts of its faces together."]}}